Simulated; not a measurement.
{"formula": "In2PaTaO8", "space_group": "Cmmm", "property": "electric field gradients and quadrupole couplings", "method": {"name": "r²SCAN", "program": "dft", "known_error": "In our tests on 74 crystals, 83 quadrupole couplings of various elements lay typically 10% from the measured ones, and within 25% four times in five, though small ones can be far off."}, "notes": ["The gradients are for atoms at rest. Vzz is the tensor's principal value of largest size. A coupling is the size of eQVzz/h, for the isotope's tabulated quadrupole moment Q (Stone, IAEA, INDC(NDS)-0833, 2021). A site's number counts its element's sites in the structure's order. The gradients are calculated with harder PAW data than usual, which can change the gradients at elements other than Pa by about a tenth.", "Spin–orbit coupling is left out, which can move the gradients at and beside In, Pa and Ta. In our tests it moved some heavy elements' by next to nothing, and Bi's in Bi₂Se₃ by over half.", "The remaining notes are on the crystal's structure and ground state.", "Few compounds of Pa have been made, so a missing competing phase is likelier than usual.", "Where empty 5f levels set the gap, that in r²SCAN can be far narrower than a hybrid functional's, and we haven't tested it against measurement.", "With spin–orbit coupling a gap in r²SCAN is usually too narrow, so it needn't be nearer the real one than the gap without."], "caution": "Some of these results are doubtful; see the notes after them.", "values": {"sites": {"In": {"Vzz_1e21_V_per_m2": -5.91, "asymmetry": 0.15, "isotope": "115In", "quadrupole_coupling_size_MHz": 110, "highest_NQR_line_MHz": 18.3}, "Pa": {"Vzz_1e21_V_per_m2": 66.6, "asymmetry": 0.46, "Vzz_axis": "along b"}, "Ta": {"Vzz_1e21_V_per_m2": 14.9, "asymmetry": 0.55, "isotope": "181Ta", "quadrupole_coupling_size_MHz": 1143, "highest_NQR_line_MHz": 237}, "O1": {"Vzz_1e21_V_per_m2": 3.62, "asymmetry": 0.79, "isotope": "17O", "quadrupole_coupling_size_MHz": 2.24, "highest_NQR_line_MHz": 0.614}, "O2": {"Vzz_1e21_V_per_m2": -5.42, "asymmetry": 0.15, "isotope": "17O", "quadrupole_coupling_size_MHz": 3.36, "highest_NQR_line_MHz": 1.0}, "O3": {"Vzz_1e21_V_per_m2": 3.94, "asymmetry": 0.9, "isotope": "17O", "quadrupole_coupling_size_MHz": 2.44, "highest_NQR_line_MHz": 0.655}}}, "structure": {"cell": {"a": 6.843, "b": 6.956, "c": 6.666}, "sites": [["In", "4k", 0, 0, 0.2611], ["Pa", "2b", 0.5, 0, 0], ["Ta", "2c", 0.5, 0, 0.5], ["O", "4g", 0.1935, 0, 0], ["O", "4h", 0.2108, 0, 0.5], ["O", "8n", 0, 0.3139, 0.2711]], "relaxed_in": "r²SCAN", "starting_structure": "a calculated one from the Alexandria database"}, "ground_state": {"method": "r²SCAN", "program": "dft", "energy_above_hull_meV_per_atom": 30, "magnetic_order": "none"}, "notes_on_the_results": {"notes": ["Where the asymmetry is near 1, Vzz's sign and axis say little."]}, "run_times": {"this_property": ["r²SCAN single point with electric field gradients (12 atoms, 256 k-points, 800 eV cutoff): 36 s on 4 vCPUs (Intel Xeon)."]}}